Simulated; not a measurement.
{"series": "SH on the dangling bonds in a stack of HfSiO₄ on Si(001)", "what_changes": "the site", "about": "These values are gathered from the members' own records, and the series may have further members that aren't given here. A pair of members is compared in the methods that have both. The methods disagree on it if two put it in opposite orders, each by more than any stated margin, and it's otherwise too close to tell if one is within that margin. Signs are counted likewise. A percentage is null where the mean size is within the margin. Agreement between methods doesn't show that they're right.", "quantities": [{"quantity": "the binding energy against the free atoms or radicals, in eV, with the Fermi level at mid-gap in Si", "methods_and_checks": ["Plane-wave PAW DFT, with waves that fade out about a cutoff of 510 eV and end at 561, the one k-point (¼, ¼, ¼) and 0.01 eV of Gaussian smearing. The meta-GGA r²SCAN and the screened hybrid HSE06 each relaxed all the atoms, at a fixed lattice. The learned potential PET-MAD proposed the forms. Each defect is in its lowest held charge, and a group such as OH is whole unless a note says otherwise. A layer's band edges are calculated apart, in the same functional on a k-mesh, and lined up by the potential at its inner atoms. They are the bulk material's, and lack a thin layer's confinement, though a monolayer's are those of the lone sheet. A crystal's have r²SCAN's shift from spin–orbit coupling, which nothing else has, and a glass's lie in the tails of its bands. Against 10 measured activation energies of H₂'s reaction with dangling bonds and of the H's loss, with zero-point terms, HSE06 was 0.35 eV off on average (16% of their size). That missed our marks, but beat predicting no change between like cases. The others' mean misses were: HISS 0.36 eV (17%), r²SCAN 0.39 eV (18%). At the Si and Ge of a channel, its barriers counted from H₂ in the gas were on average 0.33 eV too low (21%), and its energies to free an H atom 0.48 eV too high (18%). Some of the measured barriers count from H₂ dissolved in the oxide, which could move that first error by 0.1 eV (6%) either way. Those are all in Si, SiGe, SiC or SiO₂, and no other material's, passivant's or step's energy was checked. r²SCAN's anharmonic X–H stretches were on average 2.6% from 12 measured ones, some of them on free surfaces. That failed our check, as it did no better between like cases than predicting no change. Against 10 measured levels of dangling bonds at Si and SiC under SiO₂, HSE06 was 0.58 eV off on average (28% of the gap). That failed our check, as it did no better between like cases than predicting no change. On Si its +1/0 levels were on average 0.31 eV too low (28%), and its 0/−1 levels 0.13 eV too high (12%). On SiC those of a C adatom over a second-layer C, which may not be the measured centre, were 2.01 eV too high (62%). Against 46 measured levels of main-group defects in bulk crystals, placed in the middle of such stacks' channels, HSE06 gave a value for 43, and was 0.13 eV off on average (7% of the gap). That missed our marks, but beat predicting no change between like cases. Against 24 measured levels of transition metals placed likewise, HSE06 was 0.18 eV off on average (13% of the gap). That passed our check. Against 9 measured levels in insulators, which are less surely assigned, HSE06 gave a value for 7, and was 0.54 eV off on average (8% of the insulator's calculated gap), mostly too low. That missed our marks, but beat predicting no change between like cases. Against 36 measured valence offsets at insulators, HSE06 was 0.73 eV off on average (36% of their size), mostly too low. That missed our marks, but beat predicting no change between like cases. HSE06's isotropic hyperfine couplings were a median of 22% from 9 measured ones. That missed our marks, but beat predicting no change between like cases."], "members": [{"member": "a dangling bond on Si, backed by three Si, at H126, 0.6 Å into the Si from interface 2, the lower (001) face of Si under HfSiO₄", "note": "The stack was built round an H atom at this site, so a larger passivant may have less room than one that was there as the insulator grew.", "HSE06": 2.9, "HISS": 2.95, "r²SCAN": 3.05}, {"member": "a dangling bond on Si, backed by two Si and one O, at H120, 0.6 Å into the Si from interface 2, the lower (001) face of Si under HfSiO₄", "note": "The stack was built round an H atom at this site, so a larger passivant may have less room than one that was there as the insulator grew. Bare: In r²SCAN charge −1 lies 1.27 eV lower, by its relaxation alone, once the defect has moved to a site nearby, which isn't counted here.", "HSE06": 2.68, "HISS": 2.74, "r²SCAN": 2.77}], "agreement": {"margin": 0.05, "all methods": {"on_each_member's_sign": {"agree": 2, "disagree": 0}, "on_each_pair's_order": {"agree": 1, "disagree": 0}}, "HISS against HSE06": {"on_each_member's_sign": {"agree": 2, "disagree": 0}, "on_each_pair's_order": {"agree": 1, "disagree": 0}, "mean_difference": 0.055, "mean_absolute_difference_as_percent_of_the_mean_size": 2.0, "mean_absolute_difference_in_changes_between_members_as_percent_of_their_mean_size": 4.5}, "r²SCAN against HSE06": {"on_each_member's_sign": {"agree": 2, "disagree": 0}, "on_each_pair's_order": {"agree": 1, "disagree": 0}, "mean_difference": 0.12, "mean_absolute_difference_as_percent_of_the_mean_size": 4.3, "mean_absolute_difference_in_changes_between_members_as_percent_of_their_mean_size": 27.3}}}, {"quantity": "the energy that passivation takes up, in eV, with atoms exchanged with their elements and the Fermi level at mid-gap in Si", "methods_and_checks": ["Plane-wave PAW DFT, with waves that fade out about a cutoff of 510 eV and end at 561, the one k-point (¼, ¼, ¼) and 0.01 eV of Gaussian smearing. The meta-GGA r²SCAN and the screened hybrid HSE06 each relaxed all the atoms, at a fixed lattice. The learned potential PET-MAD proposed the forms. Each defect is in its lowest held charge, and a group such as OH is whole unless a note says otherwise. A layer's band edges are calculated apart, in the same functional on a k-mesh, and lined up by the potential at its inner atoms. They are the bulk material's, and lack a thin layer's confinement, though a monolayer's are those of the lone sheet. A crystal's have r²SCAN's shift from spin–orbit coupling, which nothing else has, and a glass's lie in the tails of its bands. Against 10 measured activation energies of H₂'s reaction with dangling bonds and of the H's loss, with zero-point terms, HSE06 was 0.35 eV off on average (16% of their size). That missed our marks, but beat predicting no change between like cases. The others' mean misses were: HISS 0.36 eV (17%), r²SCAN 0.39 eV (18%). At the Si and Ge of a channel, its barriers counted from H₂ in the gas were on average 0.33 eV too low (21%), and its energies to free an H atom 0.48 eV too high (18%). Some of the measured barriers count from H₂ dissolved in the oxide, which could move that first error by 0.1 eV (6%) either way. Those are all in Si, SiGe, SiC or SiO₂, and no other material's, passivant's or step's energy was checked. r²SCAN's anharmonic X–H stretches were on average 2.6% from 12 measured ones, some of them on free surfaces. That failed our check, as it did no better between like cases than predicting no change. Against 10 measured levels of dangling bonds at Si and SiC under SiO₂, HSE06 was 0.58 eV off on average (28% of the gap). That failed our check, as it did no better between like cases than predicting no change. On Si its +1/0 levels were on average 0.31 eV too low (28%), and its 0/−1 levels 0.13 eV too high (12%). On SiC those of a C adatom over a second-layer C, which may not be the measured centre, were 2.01 eV too high (62%). Against 46 measured levels of main-group defects in bulk crystals, placed in the middle of such stacks' channels, HSE06 gave a value for 43, and was 0.13 eV off on average (7% of the gap). That missed our marks, but beat predicting no change between like cases. Against 24 measured levels of transition metals placed likewise, HSE06 was 0.18 eV off on average (13% of the gap). That passed our check. Against 9 measured levels in insulators, which are less surely assigned, HSE06 gave a value for 7, and was 0.54 eV off on average (8% of the insulator's calculated gap), mostly too low. That missed our marks, but beat predicting no change between like cases. Against 36 measured valence offsets at insulators, HSE06 was 0.73 eV off on average (36% of their size), mostly too low. That missed our marks, but beat predicting no change between like cases. HSE06's isotropic hyperfine couplings were a median of 22% from 9 measured ones. That missed our marks, but beat predicting no change between like cases."], "members": [{"member": "a dangling bond on Si, backed by three Si, at H126, 0.6 Å into the Si from interface 2, the lower (001) face of Si under HfSiO₄", "note": "The stack was built round an H atom at this site, so a larger passivant may have less room than one that was there as the insulator grew.", "HSE06": -1.56, "HISS": -1.71, "r²SCAN": -1.61}, {"member": "a dangling bond on Si, backed by two Si and one O, at H120, 0.6 Å into the Si from interface 2, the lower (001) face of Si under HfSiO₄", "note": "The stack was built round an H atom at this site, so a larger passivant may have less room than one that was there as the insulator grew. Bare: In r²SCAN charge −1 lies 1.27 eV lower, by its relaxation alone, once the defect has moved to a site nearby, which isn't counted here.", "HSE06": -1.33, "HISS": -1.5, "r²SCAN": -1.33}], "agreement": {"margin": 0.05, "all methods": {"on_each_member's_sign": {"agree": 2, "disagree": 0}, "on_each_pair's_order": {"agree": 1, "disagree": 0}}, "HISS against HSE06": {"on_each_member's_sign": {"agree": 2, "disagree": 0}, "on_each_pair's_order": {"agree": 1, "disagree": 0}, "mean_difference": -0.16, "mean_absolute_difference_as_percent_of_the_mean_size": 11.1, "mean_absolute_difference_in_changes_between_members_as_percent_of_their_mean_size": 8.7}, "r²SCAN against HSE06": {"on_each_member's_sign": {"agree": 2, "disagree": 0}, "on_each_pair's_order": {"agree": 1, "disagree": 0}, "mean_difference": -0.025, "mean_absolute_difference_as_percent_of_the_mean_size": 1.7, "mean_absolute_difference_in_changes_between_members_as_percent_of_their_mean_size": 21.7}}}]}